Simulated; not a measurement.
{"formula": "La3CuSiS7", "space_group": "P6_3", "property": "Seebeck coefficient against doping and temperature", "of": {"carriers": "holes"}, "method": {"name": "Boltzmann equation at a constant relaxation time, on HSE06's bands with spin–orbit coupling, as our own script fitted them to its levels and r²SCAN's", "program": "The DFT code and BoltzTraP2 26.3.1", "known_error": "In our only tests with gaps over 1 eV in r²SCAN, on three oxides and TiCoSb, whose gaps reach 2.2 eV, it fell short of all 14 measured coefficients, typically by a third."}, "notes": ["BoltzTraP2 interpolated the bands from 62 k-points that symmetry leaves distinct, and misses further points near the edges by about 3 meV.", "Each mass is that of one parabolic band with as many holes and the same conductivity or Seebeck coefficient.", "The values without an axis are for grains of all orientations side by side.", "While one sign of carrier conducts, the coefficient depends on how the relaxation time changes with energy, and not on its length. The second set of values has scattering in proportion to the density of states, which in doped crystals missed measurements by more, nearly always falling short, and sometimes had the wrong sign.", "The highest power factor is sought among the dopings of 10¹⁷ to 10²¹ per cm³ that give the coefficient the carriers' own sign, and leave the Fermi level within 0.5 eV of the gap.", "Doping only moves the Fermi level in the static crystal's bands, which is crude at 10²¹ per cm³. Phonon drag and polarons are left out, and whether the crystal can be so doped or so heated isn't calculated.", "The remaining notes are on the crystal's structure and ground state.", "r²SCAN puts Cu's and Ag's filled d levels too high, so such a compound's gap is typically 0.6 to 1.1 eV too narrow, and can close."], "structure": {"cell": {"a": 10.358, "c": 5.851}, "sites": [["La", "6c", 0.1233, 0.3568, 0], ["Cu", "2a", 0, 0, 0.0223], ["Si", "2b", "1/3", "2/3", 0.4138], ["S", "2b", "1/3", "2/3", 0.7732], ["S", "6c", 0.0843, 0.2466, 0.5135], ["S", "6c", 0.1161, 0.5899, 0.2752]], "relaxed_in": "r²SCAN", "starting_structure": "a calculated one from the Materials Project"}, "values": {"net_doping_per_cm3": [1e+18, 1e+19, 1e+20, 1e+21], "seebeck_coefficient_microvolt_per_K": {"300 K": [618, 421, 236, 79], "600 K": [708, 510, 313, 123], "900 K": [752, 554, 356, 163]}, "seebeck_coefficient_with_scattering_by_density_of_states_microvolt_per_K": {"300 K": [510, 314, 137, 40], "600 K": [636, 438, 245, 80], "900 K": [701, 503, 307, 127]}, "seebeck_coefficient_by_axis_microvolt_per_K": {"a": {"300 K": [611, 414, 228, 70], "600 K": [698, 500, 303, 112], "900 K": [736, 538, 340, 143]}, "c": {"300 K": [653, 456, 272, 105], "600 K": [742, 544, 346, 153], "900 K": [795, 597, 399, 208]}}, "conductivity_over_relaxation_time_1e18_per_ohm_m_s": {"300 K": [0.012, 0.12, 1.1, 7.5], "600 K": [0.0073, 0.073, 0.71, 5.6], "900 K": [0.0052, 0.052, 0.51, 4.3]}, "conductivity_over_relaxation_time_by_axis_1e18_per_ohm_m_s": {"a": {"300 K": [0.015, 0.15, 1.3, 8.6], "600 K": [0.0086, 0.085, 0.82, 6.2], "900 K": [0.0058, 0.057, 0.56, 4.5]}, "c": {"300 K": [0.0059, 0.059, 0.57, 5.4], "600 K": [0.0049, 0.049, 0.48, 4.4], "900 K": [0.0041, 0.041, 0.41, 3.8]}}, "fermi_level_below_the_valence_band_top_eV": {"300 K": [-0.12, -0.06, 0.01, 0.1], "600 K": [-0.31, -0.19, -0.07, 0.07], "900 K": [-0.53, -0.35, -0.17, 0.03]}, "conductivity_mass_in_electron_masses": {"300 K": [2.4, 2.4, 2.6, 3.7], "600 K": [3.8, 3.9, 4.0, 5.1], "900 K": [5.4, 5.4, 5.5, 6.6]}, "seebeck_mass_in_electron_masses": {"300 K": [2.6, 2.6, 2.8, 2.7], "600 K": [2.6, 2.6, 2.6, 2.3], "900 K": [2.5, 2.5, 2.5, 2.3]}, "highest_power_factor_over_relaxation_time_1e10_W_per_m_K2_s": {"300 K": 7.3, "600 K": 10, "900 K": 12}, "doping_at_that_power_factor_per_cm3": {"300 K": 3e+20, "600 K": 5e+20, "900 K": 7e+20}, "seebeck_coefficient_at_that_power_factor_microvolt_per_K": {"300 K": 156, "600 K": 185, "900 K": 191}, "gap_of_these_bands_eV": 2.65}, "ground_state": {"method": "r²SCAN", "program": "dft", "energy_above_hull_meV_per_atom": 0, "magnetic_order": "none"}, "notes_on_the_results": {"notes": ["The bands are r²SCAN's, corrected by a fit to HSE06's own levels at 46 k-points. Near the edges the fit misses a point that is left out of it by about 18 meV, on average.", "The bands have a gap of 2.65 eV, against a gap of 2.02 eV in r²SCAN with spin–orbit coupling. HSE06 places f bands only roughly, so these results would be unreliable if the narrow f bands of La lay near a band edge, which this calculation doesn't tell.", "Within 0.3 eV of their top, the valence bands have maxima at a point near k = (0, 0, 0.13) (2 valleys), at Γ (one valley, in one spin–orbit branch, 0.04 eV lower), at A (one valley, in one spin–orbit branch, 0.12 eV lower), at a point near k = (0, 0, 0.18) (2 valleys, in one spin–orbit branch, 0.27 eV lower) and further off at other points. Here k is in the reciprocal axes of the conventional cell. Near the valence band's top the fit misses one of HSE06's own levels by 49 meV, so a valley there may be only the fit's, and the holes' masses and coefficients may be well off. Valleys with a barrier of under 15 meV between them count as one. Where the coupling parts the spins, a valley that is named for a point may lie beside it."]}, "run_times": {"this_property": ["r²SCAN+SOC single point with band energies, 6 runs (24 atoms, 36 k-points): from 26 s (bands at 3 k-points) to 97 s (bands at 37 k-points) on 16 vCPUs (AMD EPYC), summing to 5.8 min.", "Gaussian-process model of a hybrid's correction to the bands, 4 runs: 2 to 3 s each on 4 vCPUs (AMD EPYC), summing to 9 s.", "HSE06+SOC single point with band energies, 7 runs (24 atoms, 12 k-points, bands at 6 k-points, light settings): 5.1 to 7.3 min each on 32 vCPUs (AMD EPYC), summing to 44 min.", "BoltzTraP2, band interpolation and Boltzmann transport (24 atoms, 34 bands, 62 irreducible k-points): 8 s on 4 vCPUs (AMD EPYC).", "BoltzTraP2, band interpolation and search for valleys (24 atoms, 34 bands, 62 irreducible k-points): 3 s on 4 vCPUs (AMD EPYC).", "Together these used 25 vCPU-hours."]}}